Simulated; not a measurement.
{"formula": "NaCdAs", "space_group": "Pnma", "property": "point defect", "of": {"defect": "Cd vacancy"}, "method": {"name": "r²SCAN supercell at one k-point, searched from several starting structures in PBEsol, corrected for its size, and set against HSE06's band edges", "program": "VASP 6.6.1, with our DFT code for the band edges and the permittivity, and pydefect 0.10.1 for the correction", "known_error": "This sort of defect wasn't checked systematically, but donors' levels deeper than 0.1 eV were 0.4 eV from measured ones on average, and anion vacancies' 0.6 eV; formation energies were 0.5 eV off for Schottky and Frenkel pairs, nearly all in halides, and a like calculation of neutral oxygen vacancies was 0.8 eV off; those tests had no host whose gap r²SCAN closes."}, "notes": ["Charges from +2 to −2 were calculated, in a supercell of 48 atoms whose images lie 11.1 Å apart. There, at one mean-value k-point, away from Γ, VASP relaxed 23 defect structures with PBEsol, and then, with r²SCAN, the best at each charge that the defect held. A relaxation stops, often at its first step in the second functional, once it is predicted to gain under 4 meV more in the first or 8 meV in the second, and that gain is counted. One that runs out of steps may have up to 50 meV left. The size correction (after Kumagai and Oba) uses a static permittivity of 22, from our DFT code's perturbation theory with r²SCAN. That functional gives this crystal a direct gap of only 0.09 eV, so the permittivity is a rough one, from a coarse k-mesh that avoids the points of high symmetry.", "Aligned by the mean electrostatic potential, HSE06's valence-band top lies 0.16 eV below r²SCAN's, and its conduction-band bottom 0.01 eV below r²SCAN's, whose gap is 0.08 eV with the supercell's settings. Unless it is said below, a deep level stays put while those edges move, so its depth changes by that edge's shift.", "At a charge of 0 or above, the vacancy's holes can bond the anions around it in many ways. So further starting structures brought those anions together, or moved one towards the empty site. The most promising new structures, if any, were also relaxed in r²SCAN, and count where it finds them clearly lower. A still lower one isn't ruled out.", "Only the nearest neighbours are listed, so longer bonds may be left out."], "caution": "The crystal's structure or ground state is in some doubt; see the notes after the results.", "values": {"host_band_gap_eV": 0.23, "stable_charges": [0, -1, -2], "transition_levels": [{"charges": "0/-1", "above_valence_band_eV": 0.02, "below_conduction_band_eV": 0.22, "kind": "shallow acceptor"}, {"charges": "-1/-2", "above_valence_band_eV": 0.08, "below_conduction_band_eV": 0.16, "kind": "shallow acceptor"}], "formation_energy_with_fermi_level_at_valence_band_top_eV": {"+2": 2.3, "0": 1.5, "-1": 1.52, "-2": 1.6}, "formation_energy_with_fermi_level_in_mid_gap_eV": 1.37, "growth_for_these_energies": {"favours_the_defect": "most", "chemical_potentials_from_elements_at_0_K_eV": {"Cd": -0.49}, "in_equilibrium_with": ["solid NaAs from the Materials Project"]}, "opposite_growth": {"chemical_potentials_from_elements_at_0_K_eV": {"Cd": 0.0}, "in_equilibrium_with": ["elemental Cd"], "adds_to_formation_energy_eV": 0.49}}, "structure": {"cell": {"a": 7.549, "b": 4.461, "c": 8.071}, "sites": [["Na", "4c", 0.018, 0.25, 0.1741], ["Cd", "4c", 0.1507, 0.25, 0.5749], ["As", "4c", 0.2782, 0.25, 0.8912]], "relaxed_in": "r²SCAN", "starting_structure": "a measured one from the Crystallography Open Database"}, "ground_state": {"method": "r²SCAN", "program": "our DFT code", "energy_above_hull_meV_per_atom": 0, "magnetic_order": "none"}, "notes_on_the_results": {"notes": ["The level (0/−1) is shallow: no deeper state of its hole was found by a search that began in PBEsol, and a hydrogen-like model with a calculated band mass of 0.67 free-electron masses binds it by roughly 0.019 eV. The level (−1/−2) is shallow: no deeper state of its hole was found by a search that began in PBEsol, and a hydrogen-like model with a calculated band mass of 0.67 free-electron masses binds it by roughly 0.076 eV. No positive state was found to be stable in the gap (though the crossing (+2/−2) lies only 0.17 eV inside the valence band).", "At a charge of −2, its 4 nearest As (at first 2.73 to 2.82 Å away) move about 0.05 Å outwards, and its 2 nearest Na (at first 3.27 Å away) move about 0.3 Å inwards.", "At a charge of +2 it or the atoms near it can rearrange, but the best such structure that was found misses being stable by 0.79 eV where it comes nearest: one As atom nearby moves 2.8 Å, into the empty site, and then has 3 As at 2.52 to 2.60 Å.", "The remaining notes are on the crystal's structure and ground state.", "Learned potentials relaxed some other structures of this formula and put them higher, and DFT didn't calculate them, so one may still be lower.", "In r²SCAN, a gap as narrow as this crystal's is often half the real one, or less."]}, "run_times": {"this_property": ["Our DFT code, r²SCAN single point (12 atoms, 45 k-points): 13 s on 4 vCPUs (AMD EPYC).", "Our DFT code, HSE06 single point (12 atoms, 54 k-points): 41 s on 16 vCPUs (AMD EPYC).", "Our DFT code, HSE06 single point with band energies, 2 runs (12 atoms, 54 k-points, bands at 4 k-points): 80 to 98 s each on 16 vCPUs (AMD EPYC).", "Our DFT code, r²SCAN single point with band energies (12 atoms, 72 k-points, bands at 4 k-points): 19 s on 4 vCPUs (Intel Xeon).", "Our DFT code, r²SCAN DFPT permittivity and Born charges with their ground state (12 atoms, 45 k-points): 3.4 min on 16 vCPUs (AMD EPYC).", "Our DFT code, r²SCAN DFPT Γ-point phonons with their ground state (12 atoms, 45 k-points): 11 min on 16 vCPUs (AMD EPYC).", "pydefect, finite-size charge corrections, 19 runs: 1 to 3 s each on 4 vCPUs, summing to 34 s.", "Its runs, timed or not, include those on the perfect crystal, and any on an element, but not those behind its hull of competing phases."]}}